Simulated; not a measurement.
{"formula": "CaY2Mg2", "space_group": "Cmcm", "property": "magnetic ground state among collinear orders", "method": {"name": "r²SCAN", "program": "dft", "known_error": "On metals with no moment on V to Ni or in an f shell in our tests, it told rightly whether a magnet has a net moment or is an antiferromagnet in 4 of 7, gave moments to 7 of 18 that have no magnetic order, and made weak magnets' moments several times too large. Its competing phases and elements may have used any of our builds. Put on one zero, their energies agreed within 0.13 meV per atom in nine of ten, but about one magnetic run in fifty ended in another state."}, "notes": ["The moments are spins alone, and a site's is that within a sphere whose radius is about 0.4 of its atom's shortest bond.", "A label such as Y1 counts that element's sites, in the structure's order."], "caution": "Some of these results are doubtful; see the notes after them.", "values": {"magnetic_order": "antiferromagnetic", "kind_of_order_is_decided_in_this_method": true, "net_moment_μB_per_formula_unit": 0.0, "site_moments_μB": {"Y1": [0.22, -0.22], "Y2": [0.15, -0.15]}, "list_of_orders": [{"order": "the ground state's order (spins opposed in half of the Y1–Y1 pairs at 3.47 Å)", "energy_meV_per_magnetic_atom": -6.1}, {"order": "another order", "energy_meV_per_magnetic_atom": -0.8}, {"order": "parallel spins", "energy_meV_per_magnetic_atom": 0}, {"order": "no moments", "energy_meV_per_magnetic_atom": 4.8}]}, "structure": {"cell": {"a": 3.769, "b": 28.656, "c": 5.586}, "sites": [["Ca", "4c", 0, 0.1498, 0.25], ["Y", "4c", 0, 0.7655, 0.25], ["Y", "4c", 0, 0.9554, 0.25], ["Mg", "4c", 0, 0.3602, 0.25], ["Mg", "4c", 0, 0.5498, 0.25]], "relaxed_in": "r²SCAN", "starting_structure": "a calculated one from the Alexandria database"}, "ground_state": {"method": "r²SCAN", "program": "dft", "energy_above_hull_meV_per_atom": 44}, "notes_on_the_results": {"notes": ["By their coarse meshes of k-points, the list's energies can be several meV off.", "Spins are opposed in half of the Y1–Y1 pairs at 3.48 Å and in none at 3.77 Å. The spins form (001) layers 2.8 Å apart, two up and two down. DFT often gives a metal weak moments that the real one lacks, so this one's may not be real.", "This is the lowest state found from nine collinear starts. The list's distances and energies, per Y, are from rougher runs with fewer k-points, on the structure relaxed from parallel spins. With the two compared states relaxed and with the full k-points, this state lies 8.1 meV per Y below parallel spins.", "In its magnetic order, a distortion strains the crystal by up to 0.2% and shifts atoms by up to 0.01 Å, which is averaged out in the structure that is given."]}}